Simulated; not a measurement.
{"formula": "Rb5Tl3O", "space_group": "Cmcm", "property": "spin–orbit splittings at the band edges", "method": {"name": "r²SCAN with spin–orbit coupling", "program": "dft", "known_error": "In our tests on 11 semiconductors with no atom heavier than tellurium, r²SCAN's split-off energies were typically 5% under the measured ones (in Carrier and Wei, arXiv:cond-mat/0403409), while its gaps are usually too narrow, and its spin splittings have had only one test against measurement (Sakano et al., arXiv:1205.3005)."}, "notes": ["The bands, and so the gap, were made self-consistent with spin–orbit coupling, with no atom moved.", "The crystal has an inversion, which with time reversal keeps every level twofold, so no band's spins are split.", "Coordinates of k are in the reciprocal axes of the conventional cell."], "caution": "The crystal's structure or ground state is in some doubt; see the notes after the results.", "structure": {"cell": {"a": 8.717, "b": 34.181, "c": 9.144}, "sites": [["Rb", "8f", 0, 0.0514, 0.0351], ["Rb", "8f", 0, 0.1797, 0.0371], ["Rb", "8g", 0.1994, 0.4932, 0.25], ["Rb", "8g", 0.223, 0.7658, 0.25], ["Rb", "8g", 0.2401, 0.3717, 0.25], ["Tl", "8f", 0, 0.3177, 0.564], ["Tl", "8f", 0, 0.4215, 0.5468], ["Tl", "8g", 0.204, 0.626, 0.25], ["O", "4c", 0, 0.8241, 0.25], ["O", "4c", 0, 0.9902, 0.25]], "relaxed_in": "r²SCAN", "starting_structure": "a measured one from the Crystallography Open Database"}, "values": {"r²SCAN_gap_without_the_coupling_eV": 0.25, "r²SCAN_gap_with_the_coupling_eV": 0.28, "valence_top_at": "near k = (0.08, 0, 0.5)", "conduction_bottom_at": "near k = (0.41, 0.99, 0)", "valence_spin_splitting_meV": 0, "valence_spin_splitting_coefficient_α_eV_Å": 0, "conduction_spin_splitting_meV": 0, "conduction_spin_splitting_coefficient_α_eV_Å": 0}, "ground_state": {"method": "r²SCAN", "program": "dft", "energy_above_hull_meV_per_atom": 0, "magnetic_order": "none"}, "notes_on_the_results": {"notes": ["Without the coupling, neither edge is a threefold level that lies clear of the other bands, so no split-off energy is given.", "The remaining notes are on the crystal's structure and ground state.", "The ground state's band edges weren't searched for again with spin–orbit coupling, so its gap with that may be too wide.", "In r²SCAN, a gap as narrow as this crystal's is often half the real one, or less."]}, "run_times": {"this_property": ["r²SCAN+SOC single point with band energies (36 atoms, 15 k-points, with a search for the band edges over many further k-points): 88 s on 16 vCPUs (AMD EPYC)."]}}